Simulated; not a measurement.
{"formula": "FeRuRhSi", "space_group": "F-43m", "property": "magnetocrystalline anisotropy and orbital moments", "method": {"name": "r²SCAN with spin–orbit coupling, by second variation with a local stand-in for r²SCAN's exchange–correlation kernel in the spins' response", "program": "dft", "known_error": "We haven't tested its orbital moments against measurements."}, "notes": ["Orbital moments are means over a site's atoms, within atomic spheres, in second variation, and positive where parallel to the atom's spin.", "The finest k-mesh has 729 points, with 42 empty bands and a smearing of 0.1 eV.", "The remaining notes are on the crystal's structure and ground state.", "r²SCAN puts the magnetic metals Cr, Fe and Co too low in energy beside many of their compounds, so one that has been made can seem unstable, most of all where that element is among its competing phases.", "r²SCAN can give a metal moments that are too large, or that the real one lacks, and can choose the wrong order."], "caution": "The crystal's structure or ground state is in some doubt; see the notes after the results.", "values": {"anisotropy_constant_MJ_per_m3": null, "spin_magnetisation_T": 1.04, "orbital_moments_μB": {"spins along a": {"Fe": 0.052, "Ru": 0.006, "Rh": 0.022}}}, "structure": {"cell": {"a": 5.894}, "sites": [["Fe", "4a", 0, 0, 0], ["Ru", "4c", 0.25, 0.25, 0.25], ["Rh", "4d", 0.75, 0.75, 0.75], ["Si", "4b", 0.5, 0.5, 0.5]], "relaxed_in": "r²SCAN", "starting_structure": "a calculated one from the Alexandria database"}, "ground_state": {"method": "r²SCAN", "program": "dft", "energy_above_hull_meV_per_atom": 15, "magnetic_order": "ferromagnetic"}, "notes_on_the_results": {"notes": ["Spin–orbit coupling is added to the collinear state by second variation. In r²SCAN the spin moments within atomic spheres are Fe 3.30, Ru 0.74, Rh 0.55 μB.", "The crystal and its order are cubic, so to second order in the coupling no direction is favoured. The fourth-order constant that is left isn't calculated. In a metal it is usually some hundredths of a MJ/m³, but can be much more where an atom has a large orbital moment.", "The remaining notes are on the crystal's structure and ground state.", "The ground state leaves out spin–orbit coupling, which is strong on Ru, and can change or remove the moments, and with them the order and any gap."]}, "run_times": {"this_property": ["r²SCAN single point with force-theorem magnetic anisotropy (4 atoms, 9×9×9 k-mesh, spin-polarised): 15 s on 4 vCPUs (AMD EPYC)."]}}